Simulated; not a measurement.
{"formula": "FeMo3S4", "space_group": "P-1", "property": "vacancy", "of": {"defect": "Fe vacancy", "charge": 0}, "method": {"name": "r²SCAN supercell, relaxed in a fixed cell", "program": "dft", "known_error": "In 25 pure metals the vacancy's energy was 0.3 eV from the measured one on average and up to 1.1 eV off, and five vacancies other than O's in compounds with a gap were 0.2 to 1.1 eV too low; no alloy or metallic compound was checked, and of magnetic compounds only two oxides, whose O vacancies were 0.3 and 0.9 eV too high."}, "notes": ["It is in an antiferromagnetic supercell of 128 atoms that repeats every 13.1 Å.", "Only the neutral defect was calculated, though in a crystal with a gap a charged one may cost less.", "The remaining notes are on the crystal's structure and ground state.", "r²SCAN's large moments can open a gap in a chalcogenide or pnictide of Fe, Co or Ni that is really a metal, as FeSe is, though a real gap may also be over twice as wide.", "r²SCAN can choose the wrong magnetic order, or give one to a crystal that really has none.", "r²SCAN puts the magnetic metals Cr, Fe and Co too low in energy beside many of their compounds, so this crystal's energy above the hull may be too high."], "caution": "Some of these results are doubtful; see the notes after them.", "structure": {"cell": {"a": 6.488, "b": 6.516, "c": 6.528, "alpha": 98.13, "beta": 91.67, "gamma": 95.41}, "sites": [["Fe", "2i", -0.0122, 0.1485, 0.4103], ["Mo", "2i", 0.2257, 0.4107, 0.0476], ["Mo", "2i", 0.4162, 0.5375, 0.728], ["Mo", "2i", 0.4558, 0.7765, 0.0988], ["S", "2i", 0.1394, 0.7224, 0.8886], ["S", "2i", 0.2043, 0.187, 0.7121], ["S", "2i", 0.2659, 0.6398, 0.3818], ["S", "2i", 0.361, 0.1401, 0.2261]], "relaxed_in": "r²SCAN", "starting_structure": "a measured one from the Crystallography Open Database"}, "values": {"formation_energy_with_its_atom_put_in_its_element_eV": 0.17, "the_same_with_no_atom_moved_eV": 0.36, "element_as": "ferromagnetic bcc Fe (space group Im-3m)", "change_of_net_moment_muB": null}, "ground_state": {"method": "r²SCAN", "program": "dft", "energy_above_hull_meV_per_atom": 23, "magnetic_order": "antiferromagnetic"}, "notes_on_the_results": {"notes": ["Relaxing moves the nearest atoms: 5 S by between 0.03 Å inwards and 0.08 Å outwards; 1 Fe by 0.83 Å inwards. That counts only the distance from the site, and the whole move is up to 1.64 Å. The distances that shorten by 0.4 Å or more, to under 3.6 Å, are 1 Fe–S from 3.91 to 2.35 Å, 1 Fe–Mo from 4.43 to 3.19 Å and 1 Fe–S from 4.28 to 3.55 Å.", "It has a net moment of 3.06 μB. This cell's electrons don't divide between the spins in whole numbers, as a lone defect's would, so its moment is unsure. The crystal's gap in r²SCAN is 0.46 eV, and the vacancy leaves 3.0 empty states in it, about 0.1 eV above the valence band. Electrons or holes crowd the band of so small a cell, and an estimate of that, 0.02 eV, has been taken off the energy.", "A learned potential (PET-OMat) gave DFT its first guess. It also pushed the atoms around this vacancy to look for other minima, and the lowest that it reached in that way led DFT to the same energy as another starting structure. Eight further starting structures for DFT had a new bond between two of the vacancy's anions, or one anion moved into the empty site. One of the second kind gave the lowest form. Also relaxed: the same site from its first guess, 0.02 eV higher (its largest move is Fe's 0.16 Å).", "The crystal lies above a mixture that has elemental Fe, so Fe's chemical potential in it may be above the element's, which would raise the energy by as much."]}, "run_times": {"this_property": ["The learned potential PET-OMat, relaxations of a supercell with a vacancy (127 atoms, 1 defect position): 76 s on 16 vCPUs (AMD EPYC).", "r²SCAN relaxation in a fixed cell, 11 runs (8 k-points, spin-polarised): from 7.5 min (127 atoms, 5 steps) to 46 min (127 atoms, 18 steps) on 16 vCPUs, summing to 3.3 h.", "r²SCAN single point, 16 runs (spin-polarised): from 22 s (32 atoms, 32 k-points) to 31 min (127 atoms, 3×3×3 k-mesh) on 16 vCPUs, summing to 2.5 h.", "Together these used 93 vCPU-hours.", "Its runs, timed or not, include those on the perfect crystal, but not any shared ones behind its element's energy."]}}